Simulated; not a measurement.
{"formula": "ScZr2SnC", "space_group": "P4/mmm", "property": "relaxed structure and formation energy", "method": {"name": "r²SCAN", "program": "dft", "known_error": "On alloys and other crystals with few anions or none in our tests, it missed measured formation enthalpies by 0.05 eV per atom and volumes by 1.5% on average. Its competing phases and elements may have used any of our builds. Put on one zero, their energies agreed within 0.13 meV per atom in nine of ten, but about one magnetic run in fifty ended in another state."}, "notes": ["A learned potential took the relaxation's first steps, and DFT finished it. No distortion of lower symmetry was looked for, except any that an order of spins or orbitals brings, so the crystal may be unstable against one.", "The values with spin–orbit coupling rest on a further run, with no atom moved. All the others leave it out.", "The hull is built from a list of measured and predicted phases of these elements, in the same method. Most of those were relaxed by a learned potential and then loosely by DFT, which in a few left the potential's cell as it was.", "In our tests the cohesive energies of 22 transition metals missed by 0.4 eV per atom on average, and a compound carries its elements' errors in proportion.", "The states at the Fermi level are averaged over about 0.1 eV.", "Our list of phases has no other structure of this formula, so none was compared.", "r²SCAN puts grey tin, the reference for Sn, about 0.1 eV per atom too far below white tin, the metal (against the real difference in Mehl et al., arXiv:2010.07168). So a metal's formation energy can be about 0.1 eV too high for each Sn atom, as our fit to measured intermetallics also finds, with a wide scatter. That changes its energy above the hull only where elemental Sn is a competing phase."], "structure": {"cell": {"a": 4.561, "c": 4.511}, "sites": [["Sc", "1a", 0, 0, 0], ["Zr", "2e", 0, 0.5, 0.5], ["Sn", "1c", 0.5, 0.5, 0], ["C", "1b", 0, 0, 0.5]], "relaxed_in": "r²SCAN", "before_relaxation": {"source": "a calculated one from the Alexandria database", "space_group": "P4/mmm", "cell": {"a": 4.579, "c": 4.527}, "sites": [["Sc", "1a", 0, 0, 0], ["Zr", "2e", 0, 0.5, 0.5], ["Sn", "1c", 0.5, 0.5, 0], ["C", "1b", 0, 0, 0.5]]}}, "values": {"formation_energy_eV_per_atom": -0.711, "energy_above_hull_meV_per_atom": 116, "cohesive_energy_eV_per_atom": 5.97, "band_gap_eV": 0.0, "states_at_fermi_level_per_eV_per_atom": 0.62, "unenhanced_sommerfeld_coefficient_mJ_per_K2_per_mol_of_atoms": 1.45, "density_g_per_cm3": 6.34, "volume_Å3_per_atom": 18.77, "magnetic_order": "none", "formation_energy_with_spin_orbit_eV_per_atom": -0.711, "band_gap_with_spin_orbit_eV": 0.0, "states_at_fermi_level_with_spin_orbit_per_eV_per_atom": 0.63, "dimensions_of_bonding": 3, "is_polar": false, "nearest_neighbours_Å": {"Sc–C": 2.26, "Zr–C": 2.28, "Zr–Sn": 3.21}, "neighbours": {"Sc": "2 C at 2.26 Å (180° apart), 8 Zr at 3.21 Å and 4 Sn at 3.23 Å", "Zr": "2 C at 2.28 Å (180° apart), 4 Sc at 3.21 Å, 4 Sn at 3.21 Å and 4 Zr at 3.23 Å", "Sn": "8 Zr at 3.21 Å and 4 Sc at 3.23 Å [cuboctahedron]", "C": "2 Sc at 2.26 Å and 4 Zr at 2.28 Å [CSc₂Zr₄ octahedron]"}, "lowest_mixture_of_other_formulas": [{"formula": "Zr3SnC", "space_group": "Cmcm", "share_of_atoms": 0.667, "formation_energy_eV_per_atom": -0.792, "structure_is_from": "OQMD"}, {"formula": "Sc3SnC", "space_group": "Pm-3m", "share_of_atoms": 0.333, "formation_energy_eV_per_atom": -0.898, "structure_is_from": "the Materials Project"}], "energy_above_that_mixture_meV_per_atom": 116}, "notes_on_the_results": {"notes": ["The formation energy is relative to hcp Sc (ferromagnetic in r²SCAN, unlike the real metal; the moments lower that metal by about 40 meV per Sc atom), ω-Zr (lower in r²SCAN than its usual form), grey Sn and graphite.", "No lower state came from starting with parallel or opposed spins."]}, "run_times": {"relaxation_and_ground_state": ["The learned potential PET-MAD, first guess at the structure, which DFT may not use (5 atoms): 13 s on 4 vCPUs (AMD EPYC).", "r²SCAN single point, 13 runs: from 7 s (5 atoms, 320 k-points, light settings) to 31 s (10 atoms, 192 k-points, spin-polarised, light settings) on 4 vCPUs (Intel Xeon), summing to 3.6 min.", "r²SCAN relaxation (5 atoms, 392 k-points, 4 steps): 16 s on 4 vCPUs (Intel Xeon).", "r²SCAN single point with band energies (5 atoms, 432 k-points, bands at 201 k-points): 22 s on 4 vCPUs (Intel Xeon).", "r²SCAN single point with density of states (5 atoms, 250 k-points, 2,000-point k-mesh for the density of states): 19 s on 4 vCPUs (Intel Xeon).", "r²SCAN+SOC single point with density of states (5 atoms, 250 k-points, 2,000-point k-mesh for the density of states): 25 s on 16 vCPUs (Intel Xeon).", "Together these used 26 vCPU-minutes."]}}